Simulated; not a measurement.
{"formula": "SrYF5", "space_group": "C2/c", "property": "point defect", "of": {"defect": "S on F's site", "site": ["F", "4e", 0, 0.8757, 0.25]}, "method": {"name": "HSE06 supercell at one k-point, with the atoms held where r²SCAN left them after a search in PBEsol, and corrected for its size", "program": "VASP 6.6.1, with our DFT code for the band gap and the permittivities, and pydefect 0.10.1 for the correction"}, "notes": ["The remaining notes are on the crystal's structure and ground state.", "The gap of a halide in r²SCAN is typically 25 to 35% too narrow, by our tests."], "caution": "Some of these results are doubtful; see the notes after them.", "values": {"host_band_gap_eV": 9.48, "stable_charges": [3, 1, 0, -1], "further_charges_may_be_stable": true, "transition_levels": [{"charges": "+3/+1", "above_valence_band_eV": 2.93, "below_conduction_band_eV": 6.55}, {"charges": "+1/0", "above_valence_band_eV": 3.96, "below_conduction_band_eV": 5.52}, {"charges": "0/-1", "above_valence_band_eV": 4.4, "below_conduction_band_eV": 5.08}]}, "structure": {"cell": {"a": 4.289, "b": 15.66, "c": 5.673, "beta": 93.2}, "sites": [["Sr", "4e", 0, 0.1766, 0.25], ["Y", "4e", 0, 0.4239, 0.25], ["F", "4e", 0, 0.8757, 0.25], ["F", "8f", 0.0081, 0.3106, 0.0007], ["F", "8f", 0.2354, 0.4617, 0.6028]], "relaxed_in": "r²SCAN", "starting_structure": "a calculated one, made by putting other elements into a structure from the Materials Project or the Crystallography Open Database and relaxing it with the learned potential PET-OMat"}, "ground_state": {"method": "r²SCAN", "program": "our DFT code", "energy_above_hull_meV_per_atom": 16, "magnetic_order": "none"}, "notes_on_the_results": {"notes": ["Charges from +3 to −1 were calculated, in a supercell of 56 atoms whose images lie 9.8 Å apart. There, at one mean-value k-point, away from Γ, VASP relaxed 17 defect structures with PBEsol, and then, with r²SCAN, the best at each charge that the defect held. A relaxation stops, often at its first step in the second functional, once it is predicted to gain under 4 meV more in the first or 8 meV in the second, and that gain is counted. One that runs out of steps may have up to 50 meV left. The size correction (after Kumagai and Oba) uses a static permittivity of 8 to 32 by axis. Of three sites it is on the one that is lowest at a charge of −1, by 0.03 and 0.55 eV in PBEsol. Its other charges were started only there, and on another site its levels may differ.", "VASP then ran HSE06 on five of the defect's structures and on the perfect cell, with the atoms held. Those are the states that were stable in r²SCAN or might become so, and the hybrid hasn't tested any other charge. The valence-band top is the perfect cell's highest level, moved by r²SCAN's step from its k-point to the true top, and the gap of 9.5 eV is HSE06's by our DFT code.", "As the Fermi level rises through the gap, the defect's charge goes from +3 to +1, then 0, then −1. (+3/+1) lies 2.93 eV above the valence-band top and 6.55 eV below the conduction-band bottom. It takes more than one electron at once (negative U), and there the charge +2 lies 0.40 eV higher. (+1/0) lies 3.96 eV above the valence-band top and 5.52 eV below the conduction-band bottom. (0/−1) lies 4.40 eV above the valence-band top and 5.08 eV below the conduction-band bottom.", "Counting from the valence-band top, the study from r²SCAN's energies, in the same gap, has (+3/+1) at 2.82 eV; (+1/0) at 3.78 eV; (0/−1) at 4.45 eV.", "At a charge of −1, it has 2 Y at 2.54 Å, 8 F at 2.76 to 3.03 Å and 2 Sr at 2.89 Å, where F had 2 Y at 2.27 Å, 6 F at 2.68 to 2.85 Å and 2 Sr at 2.95 Å, and lies 0.4 Å off the site. At a charge of 0, with one unpaired electron and 70% of the atoms' spin on one S, it has 8 F at 2.52 to 3.07 Å, 2 Y at 2.67 Å and 2 Sr at 2.98 Å, where F had 2 Y at 2.27 Å, 6 F at 2.68 to 2.85 Å and 2 Sr at 2.95 Å, and lies 0.5 Å off the site. At a charge of +1, it has 2 F at 1.97 to 2.02 Å, where F had 2 Y at 2.27 Å and 4 F at 2.68 to 2.71 Å (of which 2 Y are now 2.79 Å away and 2 F are now 3.15 to 3.19 Å away), and lies 0.7 Å off the site. At a charge of +3, it has 3 F at 1.70 to 2.06 Å, where F had 2 Y at 2.27 Å and 4 F at 2.68 to 2.71 Å (of which 2 Y are now 2.70 to 3.10 Å away and 2 F are now 3.19 to 3.32 Å away), and lies 1.3 Å off the site, and one F atom has moved 1.5 Å towards the defect's site.", "At a charge of +3, HSE06 leaves a force of 0.9 eV/Å, net of any in the perfect cell, on an atom, so that state might gain up to some tenths of an eV by relaxing.", "No charge more positive than +3 was calculated, though it may reach one, so a level may be missing. Only the nearest neighbours are listed, so longer bonds may be left out.", "HSE06 often makes so wide a gap too narrow, by a few tenths of an eV or, in the widest, by over 2 eV, so levels may lie further from one edge or both than is given, and one just inside the true gap may be missed."], "on_the_method": {"known_error": "Only two deep acceptors' levels were checked, which were 0.06 and 0.13 eV deeper than measured."}}, "run_times": {"this_property": ["Our DFT code, r²SCAN single point (14 atoms, 48 k-points): 7 s on 4 vCPUs (AMD EPYC).", "Our DFT code, HSE06 single point with band energies (14 atoms, 36 k-points, bands at 3 k-points): 39 s on 16 vCPUs (AMD EPYC).", "Our DFT code, r²SCAN single point with band energies (14 atoms, 108 k-points, bands at 4 k-points): 11 s on 4 vCPUs (AMD EPYC).", "Our DFT code, r²SCAN DFPT Γ-point phonons, permittivity and Born charges with their ground state (14 atoms, 48 k-points, further k-points of its own for the field's response): 29 s on 16 vCPUs (AMD EPYC).", "pydefect, finite-size charge corrections, 22 runs: 2 to 3 s each on 4 vCPUs, summing to 51 s.", "Its runs, timed or not, include those on the perfect crystal, and the semilocal search for the defect's structures."]}}